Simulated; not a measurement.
{"formula": "Pb2O(SO4)", "space_group": "C2/m", "property": "relaxed structure and formation energy", "method": {"name": "r²SCAN", "program": "dft", "known_error": "On oxides and halides in our tests, it missed measured formation enthalpies by 0.07 eV per atom and volumes by 1% on average. Its competing phases and elements may have used any of our builds. Put on one zero, their energies agreed within 0.13 meV per atom in nine of ten, but about one magnetic run in fifty ended in another state."}, "notes": ["A learned potential took the relaxation's first steps, and DFT finished it. No distortion of lower symmetry was looked for, except any that an order of spins or orbitals brings, so the crystal may be unstable against one.", "The values with spin–orbit coupling rest on a further run, with no atom moved. All the others leave it out. In our tests on four compounds of Pb, formation energies lay 0.12 eV per atom below measured enthalpies on average without the coupling, and 0.03 below with it.", "The hull is built from a list of measured and predicted phases of these elements, in the same method. Most of those were relaxed by a learned potential and then loosely by DFT, which in a few left the potential's cell as it was.", "Without spin–orbit coupling, which lowers free atoms of Tl, Pb, Bi and Po, the cohesive energy is too high.", "A label such as Pb1 counts that element's sites, in the structure's order.", "The formation energy is relative to fcc Pb, orthorhombic S₈ and O₂ molecules.", "The gap in r²SCAN is typically 20 to 30% too narrow, by our tests.", "With spin–orbit coupling a gap in r²SCAN is usually too narrow, so it needn't be nearer the real one than the gap without."], "caution": "Some of these results are doubtful; see the notes after them.", "values": {"formation_energy_eV_per_atom": -1.525, "energy_above_hull_meV_per_atom": 0, "cohesive_energy_eV_per_atom": 4.37, "band_gap_eV": 3.61, "gap_is_direct": false, "least_direct_gap_eV": 3.71, "density_g_per_cm3": 6.95, "volume_Å3_per_atom": 15.73, "magnetic_order": "none", "formation_energy_with_spin_orbit_eV_per_atom": -1.448, "band_gap_with_spin_orbit_eV": 3.45, "least_direct_gap_with_spin_orbit_eV": 3.52, "dimensions_of_bonding": 3, "is_polar": false, "nearest_neighbours_Å": {"S–O": 1.48, "Pb–O": 2.29}, "neighbours": {"Pb1 and Pb2": "5 O at 2.29 to 2.81 Å [more O from 3.08 Å]", "S": "4 O (1 at 1.48 and 3 at 1.49 Å)", "O1": "4 Pb (2 at 2.29 and 2 at 2.33 Å)", "O2 and O3": "1 S at 1.48 to 1.49 Å and 1 Pb at 2.56 to 2.58 Å (S–O–Pb 137 to 169°)", "O4": "1 S at 1.49 Å and 2 Pb at 2.76 and 2.81 Å"}, "shortest_distances_of_other_pairs_Å": {"Pb–Pb": 3.6}, "lowest_mixture_of_other_formulas": [{"formula": "Pb3O2(SO4)", "space_group": "P-1", "share_of_atoms": 0.625, "formation_energy_eV_per_atom": -1.467, "structure_is_from": "the Materials Project"}, {"formula": "PbSO4", "space_group": "Pnma", "share_of_atoms": 0.375, "formation_energy_eV_per_atom": -1.587}], "energy_above_that_mixture_meV_per_atom": -13}, "measured": ["Measured at 5 K: a = 13.758 Å, b = 5.658 Å, c = 7.032 Å and β = 115.89° (Mentzen et al., Materials Research Bulletin 19, 549, 1984; COD 1542230). The relaxed volume is 2.2% larger. In the measured cell, the relaxed fractional coordinates put every atom within 0.04 Å of its measured place.", "The measured melting point is 1250 K (quoted on the web site cameo.mfa.org).", "Measured: density 6.92 g/cm³ (298 K).", "Measured: density 7.08 g/cm³ (monoclinic).", "Measured: density 6.92 g/cm³ (lanarkite, given as specific gravity).", "Measured: formation enthalpy -1182 kJ/mol, or -1.531 eV/atom (lanarkite, 298 K).", "Measured: formation enthalpy -1182 kJ/mol (lanarkite, 298 K).", "Measured: formation enthalpy -1182 kJ/mol (298 K).", "Measured: volume 15.39 Å³/atom (diffraction)."], "structure": {"cell": {"a": 13.809, "b": 5.704, "c": 7.077, "beta": 115.48}, "sites": [["Pb", "4i", 0.0265, 0, 0.2723], ["Pb", "4i", 0.3538, 0, 0.8957], ["S", "4i", 0.3315, 0, 0.3418], ["O", "4g", 0, 0.2471, 0], ["O", "4i", 0.2146, 0, 0.2871], ["O", "4i", 0.3946, 0, 0.5722], ["O", "8j", 0.1429, 0.2882, 0.7504]], "relaxed_in": "r²SCAN", "before_relaxation": {"source": "a measured one from the Crystallography Open Database", "space_group": "C2/m", "cell": {"a": 13.758, "b": 5.658, "c": 7.032, "beta": 115.89}, "sites": [["Pb", "4i", 0.0255, 0, 0.2731], ["Pb", "4i", 0.3527, 0, 0.8913], ["S", "4i", 0.3317, 0, 0.3414], ["O", "4g", 0, 0.2465, 0], ["O", "4i", 0.215, 0, 0.2915], ["O", "4i", 0.3976, 0, 0.5736], ["O", "8j", 0.144, 0.2867, 0.7526]]}}, "notes_on_the_results": {"notes": ["Through its 5 O, Pb1 shares edges with 3 Pb, and corners with 2 Pb (Pb–O–Pb 108°) and 3 S. Through its 5 O, Pb2 shares edges with 3 Pb and 1 S, and corners with 2 Pb (Pb–O–Pb 108°) and 1 S. Through its 4 O, S shares an edge with 1 Pb, and corners with 4 Pb.", "The strongest bonds, judged by their lengths, form layers, but the longer bonds between those add up to enough for the network to count as three-dimensional. They wouldn't if all were about 0.1 Å longer, so calling it three-dimensional says little about how firmly the layers hold.", "Learned potentials relaxed some other structures of this formula and put them higher, and DFT didn't calculate them. The nearest is in space group Cc, and is estimated to lie about 135 meV per atom higher.", "The relaxed crystal is itself among the listed phases, one from the Materials Project, and the Materials Project or the COD lists a sample in its space group.", "No moments survive from a start with parallel spins.", "The band gap is indirect, from a point near k = (0, 0.56, 0) to the zone-boundary point k = (1, 0, −0.5). The least direct gap lies at the zone-boundary point k = (1, 0, −0.5). Here k is in the reciprocal axes of the conventional cell."]}, "run_times": {"relaxation_and_ground_state": ["r²SCAN single point, 2 runs (16 atoms): 9 s (30 k-points) and 15 s (48 k-points, spin-polarised) on 4 vCPUs (AMD EPYC).", "r²SCAN relaxation, 2 runs (16 atoms): 8 s (160 k-points, 2 steps) and 11 s (48 k-points, 7 steps) on 16 vCPUs (AMD EPYC).", "r²SCAN single point with band energies, 2 runs (16 atoms, 48 k-points): 7 s (bands at 89 k-points) and 7 s (bands at 40 k-points) on 16 vCPUs (AMD EPYC).", "r²SCAN single point with band energies (16 atoms, 48 k-points, bands at 25 k-points): 15 s on 4 vCPUs (AMD EPYC).", "r²SCAN+SOC single point with band energies, 2 runs (16 atoms, 30 k-points): 9 s (bands at 11 k-points) and 18 s (with a search for the band edges over many further k-points) on 16 vCPUs (AMD EPYC).", "Together these used 19 vCPU-minutes."]}}